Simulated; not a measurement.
{"formula": "BN", "space_group": "P6_3/mmc", "property": "point defect", "of": {"defect": "interstitial Mg"}, "method": {"name": "DD-RSH-CAM supercell at one k-point, with the atoms relaxed from where r²SCAN+rVV10 left them after a search in PBEsol, and corrected for its size", "program": "VASP 6.6.1, with our DFT code for the band gap and the permittivities, and pydefect 0.10.1 for the correction", "known_error": "This sort of defect wasn't checked systematically, but donors' levels deeper than 0.1 eV were 0.4 eV from measured ones on average, and anion vacancies' 0.2 eV; those tests had no relaxation in the hybrid. This method failed a later check on impurities of many sorts, though it would have passed without the cases in Ge. It missed 6 of 24 measured levels, and we allowed at most a fifth. With each missed one put at a band edge, it was off by 19% of the gap on average, and a guess of mid-gap by 28%. That leaves out 82 more, which it hadn't settled or hadn't been run for. Of the 17 in hosts other than Ge it missed 3, and was off by 14%, against that guess's 25%."}, "notes": ["Charges from +2 to 0 were calculated, in a supercell of 96 atoms whose images lie 9.9 Å apart. There, at one mean-value k-point, away from Γ, VASP relaxed four defect structures with PBEsol, and then, with r²SCAN+rVV10, the best at each charge that the defect held. A relaxation stops, often at its first step in the second functional, once it is predicted to gain under 4 meV more in the first or 8 meV in the second, and that gain is counted. One that runs out of steps may have up to 50 meV left. The size correction (after Kumagai and Oba) uses a static permittivity of 3.2 to 6.3 by axis.", "Only its likeliest places were calculated, so a lower one may have been missed. Only the nearest neighbours are listed, so longer bonds may be left out.", "The remaining notes are on the crystal's structure and ground state.", "The gap in r²SCAN+rVV10 is typically 20 to 30% too narrow, by our tests."], "caution": "Some of these results are doubtful; see the notes after them.", "structure": {"cell": {"a": 2.501, "c": 6.526}, "sites": [["B", "2c", "1/3", "2/3", 0.25], ["N", "2d", "1/3", "2/3", 0.75]], "relaxed_in": "r²SCAN+rVV10", "starting_structure": "a measured one from the Crystallography Open Database"}, "values": {"stable_charges": null, "transition_levels": null}, "ground_state": {"method": "r²SCAN+rVV10", "program": "our DFT code", "energy_above_hull_meV_per_atom": 0, "magnetic_order": "none"}, "notes_on_the_results": {"notes": ["The defect's levels aren't settled, since at a charge of 0 the whole cell rearranged. Started from the same rearrangement, the perfect supercell gains nothing that matters in PBEsol, so the rearrangement is the defect's own, and reaches too far for this cell. The study goes on without counting those runs of the defect, so none of the numbers below is settled. That leaves no calculated state at a charge of 0, though one there may be stable. It may lie far lower, so any formation energy below may be far too high, and any charge beyond those that were calculated is a guess.", "VASP then relaxed the perfect cell and four of the defect's structures in DD-RSH-CAM, on the same lattice but without dispersion forces. The perfect cell's atoms hardly moved. The valence-band top is the perfect cell's highest level, moved by r²SCAN's step from its k-point to the true top, and the gap of 6.7 eV is DD-RSH-CAM's by our DFT code. DD-RSH-CAM's share of exact exchange falls from 100% at short range to 26% at long range, which is the inverse of the crystal's electronic permittivity, and is half way between at 0.3 Å.", "As the Fermi level rises through the gap, the defect's charge goes from +2 to +1, then 0. (+2/+1) lies 4.59 eV above the valence-band top and 2.15 eV below the conduction-band bottom. (+1/0) isn't settled: at a charge of 0, a state that holds its electron may be missing. It isn't known whether the defect can turn negative.", "Counting from the valence-band top, the study from r²SCAN+rVV10's energies, in HSE06's gap of 5.5 eV, has (+2/+1) at 3.38 eV; (+1/0) not settled. That puts (+2/+1) 2.13 eV below HSE06's conduction-band bottom. That study's energy at a charge of +1 isn't plain r²SCAN's, whose self-interaction tends to spread a carrier. The trapped electron's energy is taken from its orbital, as calculated in the same structure without that carrier.", "At a charge of +2, it has 6 N at 2.24 Å and 6 B at 2.38 Å. At a charge of +1, with one unpaired electron and 56% of the atoms' spin on one B and one Mg, it has 6 B at 2.21 to 2.44 Å and 6 N at 2.25 to 2.40 Å.", "The defect's own relaxation in DD-RSH-CAM gained 0.02 eV at +2 and 0.02 eV at +1. With self-interaction taken out, the study in r²SCAN traps an electron 2.13 eV from the conduction-band bottom, at a charge of +1. Methods can differ by half an eV or more on such a carrier, even on one structure.", "At a charge of +1 the defect can capture a hole from the valence-band top, which frees 4.59 eV. Its luminescence isn't settled, since its levels aren't, so these numbers are only for information. The atoms then move, by 1.7 amu^½ Å in mass-weighted distance, and give 1.24 eV to phonons, so the emission peaks at 3.35 eV. Of that relaxation, 0.14 eV is the correction for the cell's size, mostly for the ions' polarisation beyond it. The motion and its forces are only those within the cell. By the forces that set off that motion, the phonons' mean energy is 107 meV, and so the Huang–Rhys factor is 12. That makes the band 0.86 eV wide at half its height in the cold, and 0.87 eV at 300 K. The two states' parabolas cross 2.3 eV up, which is the classical barrier to capture without light. Any error in DD-RSH-CAM's gap passes into these energies.", "At a charge of 0 at least one starting structure didn't settle, or rearranged the whole cell, and is left out.", "These further numbers aren't settled. A state at a charge of 0 isn't counted, since the whole cell rearranged before the hybrid's own relaxation. If it is counted, then by DD-RSH-CAM's own states, at +2, +1 and 0, (+1/0) lies 1.12 eV below the conduction-band bottom.", "No functional gave this defect settled charges or levels, so there are none to compare.", "Across a series of dopants between the atoms in this crystal, r²SCAN+rVV10, HSE06 and DD-RSH-CAM agree on the trend of the levels that all three give as values. Among 7 dopants, 41 pairs of those levels have the same charges and lie at least 5% of the gap apart in some functional, and all three put 41 of these pairs in the same order. That leaves out any level that one of them doesn't settle, on which they may agree less. On whether a dopant can turn positive, negative, both or neither anywhere in the gap, they agree for 7 of the 7 whose stable charges all three give."]}, "run_times": {"this_property": ["Our DFT code, r²SCAN DFPT permittivity and Born charges with their ground state (4 atoms, 324 k-points, further k-points of its own for the field's response): 16 s on 4 vCPUs (Intel Xeon).", "Our DFT code, RPA@r²SCAN dielectric matrix at one q-point with its ground state (4 atoms, 18 k-points, 317 empty bands, 150 eV screening cutoff): 2 s on 4 vCPUs (AMD EPYC).", "Our DFT code, DD-RSH-CAM single point (4 atoms, 192 k-points): 3 s on 16 vCPUs (AMD EPYC).", "Our DFT code, DD-RSH-CAM's screened stand-in single point with band energies (4 atoms, 192 k-points, bands at 6 k-points): 11 s on 16 vCPUs (AMD EPYC).", "Our DFT code, r²SCAN single point, 2 runs (4 atoms): 3 s (324 k-points) and 7 s (1,350 k-points) on 4 vCPUs.", "Our DFT code, r²SCAN single point with band energies, 4 runs (4 atoms): from 2 s (720 k-points, bands at 4 k-points) to 4 s (324 k-points, bands at 140 k-points) on 4 vCPUs, summing to 12 s.", "Our DFT code, HSE06 single point with band energies (4 atoms, 192 k-points, bands at 6 k-points): 12 s on 16 vCPUs (AMD EPYC).", "Our DFT code, r²SCAN DFPT Γ-point phonons, permittivity and Born charges with their ground state (4 atoms, 324 k-points, further k-points of its own for the field's response): 8 s on 4 vCPUs (Intel Xeon 6975P-C).", "pydefect, finite-size charge corrections, 17 runs: 2 to 5 s each on 4 vCPUs, summing to 44 s.", "Its runs, timed or not, include those on the perfect crystal, and the semilocal search for the defect's structures."]}}